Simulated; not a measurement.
{"formula": "Li3Ce3TiS8", "space_group": "R-3m", "property": "electric field gradients and quadrupole couplings", "method": {"name": "r²SCAN", "program": "dft", "known_error": "In our tests on 74 crystals, none a known magnet or with a U, 83 quadrupole couplings lay typically 10% from the measured ones, but small ones can be far off, and in four salts with nearly degenerate d orbitals Fe's Mössbauer splittings were mostly 1.6 to 3 times too large."}, "notes": ["Spin–orbit coupling is left out, which can move the gradients at and beside Ce. In our tests it moved some heavy elements' by next to nothing, and Bi's in Bi₂Se₃ by over half.", "The gradients are those of the magnetic state, whose order, uneven filling of the orbitals or slight distortion can give a site a gradient or an asymmetry that the structure's symmetry forbids.", "The remaining notes are on the crystal's structure and ground state.", "r²SCAN leaves the 4f electron of trivalent Ce at the Fermi level, which can make an insulator a metal. A partly filled 4f shell has several states in r²SCAN, and a calculation can end in one that is up to 0.1 eV per atom above the lowest.", "r²SCAN can give a metal moments that are too large, or that the real one lacks, and can choose the wrong order."], "caution": "Some of these results are doubtful; see the notes after them.", "structure": {"cell": {"a": 7.997, "c": 18.3}, "sites": [["Li", "9d", 0.5, 0, 0.5], ["Ce", "9e", 0.5, 0, 0], ["Ti", "3a", 0, 0, 0], ["S", "6c", 0, 0, 0.2463], ["S", "18h", 0.147, 0.853, 0.0786]], "relaxed_in": "r²SCAN", "starting_structure": "a calculated one from the Alexandria database"}, "values": {"sites": null}, "ground_state": {"method": "r²SCAN", "program": "dft", "energy_above_hull_meV_per_atom": 61, "magnetic_order": "ferromagnetic", "kind_of_order_is_decided_in_this_method": false}, "notes_on_the_results": {"notes": ["The gradients are for atoms at rest. Vzz is the tensor's principal value of largest size, in 10²¹ V/m², and η its asymmetry. C_Q is the size of eQVzz/h, for ⁴⁹Ti, which has spin 7/2 and Q = +247 mb (Stone, IAEA, INDC(NDS)-0833, 2021). A site's number counts its element's sites in the structure's order. None is given as a value, since a gradient at Ti didn't settle.", "The gradient at Ti didn't settle, since its Vzz of about −0.92 changes by 0.39 on a coarser mesh of k-points.", "Vzz at other sites: Li −0.03 (with η = 0.95, so of unsure sign), Ce +7.29, S1 +0.41, S2 +2.70. Vzz at Ce is unsure, since the f shell may be partly filled, and this calculation can't be relied on for which of its orbitals are filled.", "At another element's site that isn't called unsure, a coarser mesh of k-points may change the gradient by up to a quarter, or by 0.04 × 10²¹ V/m² where it is small.", "The remaining notes are on the crystal's structure and ground state.", "The magnetic order is undecided, since the states that were compared may fill their orbitals differently."]}, "run_times": {"this_property": ["r²SCAN single point with electric field gradients, 2 runs (15 atoms, spin-polarised): 15 min (294 k-points) and 49 min (576 k-points) on 16 vCPUs (Intel Xeon)."]}}